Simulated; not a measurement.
{"formula": "MgInAlTe4", "space_group": "I-4", "property": "point defect", "of": {"defect": "N on Te's site"}, "method": {"name": "DD-RSH-CAM supercell at one k-point, with the atoms held where r²SCAN+rVV10 left them after a search in PBEsol, and corrected for its size", "program": "VASP 6.6.1, with our DFT code for the band gap and the permittivities, and pydefect 0.10.1 for the correction", "known_error": "Four deep acceptors' levels were 0.4 to 1.2 eV deeper than measured."}, "notes": ["Charges from +3 to −1 were calculated, in a supercell of 56 atoms whose images lie 12.4 Å apart. There, at one mean-value k-point, away from Γ, VASP relaxed 16 defect structures with PBEsol, and then, with r²SCAN+rVV10, the best at each charge that the defect held. A relaxation stops, often at its first step in the second functional, once it is predicted to gain under 4 meV more in the first or 8 meV in the second, and that gain is counted. One that runs out of steps may have up to 50 meV left. The size correction (after Kumagai and Oba) uses a static permittivity of 9.2 to 10.1 by axis.", "Only the nearest neighbours are listed, so longer bonds may be left out.", "The remaining notes are on the crystal's structure and ground state.", "The gap in r²SCAN+rVV10 is typically 20 to 30% too narrow, by our tests.", "With spin–orbit coupling a gap in r²SCAN+rVV10 is usually too narrow, so it needn't be nearer the real one than the gap without."], "structure": {"cell": {"a": 6.198, "c": 12.212}, "sites": [["Mg", "2a", 0, 0, 0], ["In", "2c", 0, 0.5, 0.25], ["Al", "2b", 0, 0, 0.5], ["Te", "8g", 0.2144, 0.2608, 0.6303]], "relaxed_in": "r²SCAN+rVV10", "starting_structure": "a calculated one, made by putting other elements into a structure from the Materials Project or the Crystallography Open Database and relaxing it with the learned potential PET-OMat"}, "values": {"host_band_gap_eV": 2.51, "stable_charges": [0, -1], "further_charges_may_be_stable": true, "transition_levels": [{"charges": "0/-1", "above_valence_band_eV": 0.69, "below_conduction_band_eV": 1.83}]}, "ground_state": {"method": "r²SCAN+rVV10", "program": "our DFT code", "energy_above_hull_meV_per_atom": 0, "magnetic_order": "none"}, "notes_on_the_results": {"notes": ["VASP then ran DD-RSH-CAM on two of the defect's structures and on the perfect cell, with the atoms held. Those are the states that were stable in r²SCAN or might become so, and the hybrid hasn't tested any other charge. The valence-band top is the perfect cell's highest level, moved by r²SCAN's step from its k-point to the true top, and the gap of 2.5 eV is DD-RSH-CAM's by our DFT code. These values leave out spin–orbit coupling, which narrows the ground state's gap by 0.24 eV. DD-RSH-CAM's share of exact exchange falls from 100% at short range to 14% at long range, which is the inverse of the crystal's electronic permittivity, and is half way between at 0.4 Å.", "As the Fermi level rises through the gap, the defect's charge goes from 0 to −1. (0/−1) lies 0.69 eV above the valence-band top and 1.83 eV below the conduction-band bottom. No positive state was found to be stable in the gap (but no starting structure put a second hole into the first one's distortion).", "Counting from the valence-band top, the study from r²SCAN+rVV10's energies, in HSE06's gap of 2.2 eV, has (0/−1) at 0.41 eV. That puts (0/−1) 1.77 eV below HSE06's conduction-band bottom. That study's energy at a charge of 0 isn't plain r²SCAN's, whose self-interaction tends to spread a carrier. The trapped hole's energy is taken from its orbital, as calculated in the same structure without that carrier.", "At a charge of −1, it has 1 Al at 1.80 Å, 1 Mg at 2.00 Å and 1 In at 2.11 Å, where Te had 1 Al at 2.63 Å, 1 Mg at 2.80 Å and 1 In at 2.81 Å, and lies 0.8 Å off the site. At a charge of 0, with one unpaired electron and 75% of the atoms' spin on one N, it has 1 Al at 1.86 Å, 1 Mg at 2.08 Å and 1 In at 2.16 Å, where Te had 1 Al at 2.63 Å, 1 Mg at 2.80 Å and 1 In at 2.81 Å, and lies 0.9 Å off the site.", "With self-interaction taken out, the study in r²SCAN traps a hole 0.41 eV from the valence-band top, at a charge of 0. Methods can differ by half an eV or more on such a carrier, even on one structure."]}, "run_times": {"this_property": ["Our DFT code, r²SCAN DFPT permittivity and Born charges with their ground state (7 atoms, 75 k-points, 7×7×7 k-mesh for the density and further k-points of its own for the field's response): 62 s on 16 vCPUs (AMD EPYC).", "Our DFT code, RPA@r²SCAN dielectric matrix at one q-point with its ground state (7 atoms, 4 k-points, 979 empty bands, 150 eV screening cutoff): 88 s on 16 vCPUs (Intel Xeon).", "Our DFT code, DD-RSH-CAM single point (7 atoms, 4×4×4 k-mesh): 2.0 min on 16 vCPUs (Intel Xeon).", "Our DFT code, DD-RSH-CAM's screened stand-in single point with band energies (7 atoms, 4×4×4 k-mesh, bands at 2 k-points): 83 s on 16 vCPUs (Intel Xeon).", "Our DFT code, r²SCAN single point, 2 runs (7 atoms): 9 s (36 k-points) and 17 s (200 k-points) on 4 vCPUs (AMD EPYC).", "Our DFT code, r²SCAN single point with band energies, 2 runs (7 atoms, 36 k-points): 12 s (bands at 27 k-points) and 20 s (bands at 62 k-points) on 4 vCPUs (AMD EPYC).", "Our DFT code, HSE06 single point with band energies (7 atoms, 4×4×4 k-mesh, bands at 2 k-points): 43 s on 16 vCPUs (AMD EPYC).", "Our DFT code, r²SCAN single point with band energies (7 atoms, 75 k-points, bands at 4 k-points): 11 s on 4 vCPUs (Intel Xeon 6975P-C).", "Our DFT code, r²SCAN DFPT Γ-point phonons, permittivity and Born charges with their ground state (7 atoms, 75 k-points, 7×7×7 k-mesh for the density and further k-points of its own for the field's response): 2.9 min on 4 vCPUs (AMD EPYC).", "pydefect, finite-size charge corrections, 24 runs: 2 to 5 s each on 4 vCPUs, summing to 68 s.", "Its runs, timed or not, include those on the perfect crystal, and the semilocal search for the defect's structures."]}}